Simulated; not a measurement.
{"formula": "K2Ba(CO3)2", "space_group": "R-3m", "property": "relaxed structure and formation energy", "method": {"name": "r²SCAN", "program": "dft", "known_error": "On oxides and halides in our tests, it missed measured formation enthalpies by 0.07 eV per atom and volumes by 1% on average. Its competing phases and elements may have used any of our builds. Put on one zero, their energies agreed within 0.13 meV per atom in nine of ten, but about one magnetic run in fifty ended in another state."}, "notes": ["A learned potential took the relaxation's first steps, and DFT finished it. No distortion of lower symmetry was looked for, except any that an order of spins or orbitals brings, so the crystal may be unstable against one.", "The hull is built from a list of measured and predicted phases of these elements, in the same method. Most of those were relaxed by a learned potential and then loosely by DFT, which in a few left the potential's cell as it was.", "The formation energy is relative to bcc K, bcc Ba, graphite and O₂ molecules.", "Our list of phases has no other structure of this formula, so none was compared.", "The gap in r²SCAN is typically 20 to 30% too narrow, by our tests."], "structure": {"cell": {"a": 5.514, "c": 20.338}, "sites": [["K", "6c", 0, 0, 0.1978], ["Ba", "3a", 0, 0, 0], ["C", "6c", 0, 0, 0.424], ["O", "18h", 0.135, 0.865, 0.5761]], "relaxed_in": "r²SCAN", "before_relaxation": {"source": "a calculated one, made by putting other elements into a structure from the Materials Project or the Crystallography Open Database and relaxing it with the learned potential PET-OMat", "space_group": "R-3m", "cell": {"a": 5.602, "c": 20.701}, "sites": [["K", "6c", 0, 0, 0.2005], ["Ba", "3a", 0, 0, 0], ["C", "6c", 0, 0, 0.4221], ["O", "18h", 0.1343, 0.8657, 0.578]]}}, "values": {"formation_energy_eV_per_atom": -2.122, "energy_above_hull_meV_per_atom": 36, "cohesive_energy_eV_per_atom": 5.4, "band_gap_eV": 3.83, "gap_is_direct": true, "least_direct_gap_eV": 3.83, "density_g_per_cm3": 3.12, "volume_Å3_per_atom": 16.23, "magnetic_order": "none", "dimensions_of_bonding": 3, "is_polar": false, "nearest_neighbours_Å": {"C–O": 1.29, "Ba–O": 2.64, "K–O": 2.89}, "neighbours": {"K": "9 O (3 at 2.89 and 6 at 2.92 Å)", "Ba": "6 O at 2.64 Å [BaO₆ octahedron, angles 77 to 103°]", "C": "3 O at 1.29 Å", "O": "1 C at 1.29 Å, 1 Ba at 2.64 Å and 3 K (1 at 2.89 and 2 at 2.92 Å)"}, "shortest_distances_of_other_pairs_Å": {"K–K": 3.43}, "lowest_mixture_of_other_formulas": [{"formula": "K2CO3", "space_group": "P2_1/c", "share_of_atoms": 0.545, "formation_energy_eV_per_atom": -1.914, "structure_is_from": "the Materials Project"}, {"formula": "BaCO3", "space_group": "Pnma", "share_of_atoms": 0.455, "formation_energy_eV_per_atom": -2.45, "structure_is_from": "the Materials Project"}], "energy_above_that_mixture_meV_per_atom": 36}, "notes_on_the_results": {"notes": ["Through its 6 O, Ba shares corners with 6 C. Through its 3 O, C shares corners with 3 Ba. That count leaves out K.", "No moments survive from a start with parallel spins.", "The band gap is direct, at Γ."]}, "run_times": {"relaxation_and_ground_state": ["The learned potential PET-MAD, first guess at the structure, which DFT may not use (11 atoms): 13 s on 4 vCPUs (AMD EPYC).", "r²SCAN single point, 2 runs (11 atoms): 7 s (245 k-points) and 13 s (4×4×4 k-mesh, spin-polarised) on 4 vCPUs.", "r²SCAN relaxation (11 atoms, 4×4×4 k-mesh, 6 steps): 14 s on 4 vCPUs (Intel Xeon).", "r²SCAN single point with band energies, 2 runs (11 atoms, 4×4×4 k-mesh): 5 s (bands at 3 k-points) and 13 s (bands at 50 k-points) on 4 vCPUs.", "Together these used 4.3 vCPU-minutes."]}}